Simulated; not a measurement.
{"formula": "In2O3", "crystal": "In2O3", "space_group": "Ia-3", "property": "how much a point defect lowers the lattice thermal conductivity", "of": {"defect": "Hf on In's site", "site": "24d (0.2838, 0, 0.25)", "charge": 1, "unpaired_electrons": 0, "guest's_distance_from_that_site_in_r²SCAN_Å": 0.01, "masses_amu": {"Hf": 178.5, "In": 114.8}, "1e20_per_cm3_as_percent_of_the_atoms": 0.13}, "series": ["Defects on In's site in In2O3, at a charge of +1, as scatterers of heat", "Hf on In's site in In2O3, at each charge, as a scatterer of heat", "Hf on In's site in different crystals, at a charge of +1, as a scatterer of heat"], "method": {"programs": "VASP 6.6.1 for the forces, phono3py 4.13 for three-phonon scattering and the Boltzmann equation, FourPhonon 1.3 for four-phonon scattering, and our own scripts for the sum over the three lowest branches, isotope scattering (by Tamura's formula), relaxations, force constants and T-matrix", "steps": ["The defect's spin and starting structure were taken from a separate search of ours in VASP, among several structures. By that search's energies in r²SCAN, set against HSE06's band edges, this is its stable charge for Fermi levels from 0 to 2.58 eV above the valence-band top, in a gap of 2.61 eV.", "It was relaxed in r²SCAN in supercells of 80 and 160 sites, and from r²SCAN's structure in HSE06 and in PBEsol in 80, each at that method's own lattice constants, in a uniform background charge. Its distances and stretching constants are given for the large supercell in r²SCAN, and for the small one in the other two.", "In each of those, force constants were calculated for the guest and its first neighbours, and for any far-moved or spin-bearing atoms and their neighbours, by moves of ±0.02 Å, with symmetry used for equivalent atoms. In r²SCAN's small supercell that was done for the nearest 13 atoms, out to about the second neighbours, and every method takes the outer ones' part from there. HSE06 and PBEsol take the change from the small supercell to the large one from r²SCAN. Further out, to about 9 Å, the change in the force constants comes from the defect's strain and the pure crystal's third-order constants.", "Each phonon's rate of scattering is the T-matrix's, which holds to all orders for one defect in an endless crystal (after Mingo and others, 2010). It's averaged over the defect's orientations, multiplied by the concentration, and added to the phonon's other rates. A rate that is given for a frequency is a weighted mean over the phonons within about 12% of it, each scaled to it as the fourth power (or within about 20% and as the square, for the pure crystal's). So near a sharp resonance it can be far from the rate at that very frequency. Mass and bonds interfere, so their separate parts don't add up to the whole. A resonance here is a frequency at which one scattering channel's phase shift rises through an odd multiple of π/2, where that channel scatters as strongly as it can. It may be sharp or very broad, and is counted only if the shift goes on by at least 0.1π before it falls back. The shifts are found with the crystal's spectrum smoothed over about 0.2% of its highest frequency, so a resonance that needs a sharper feature of that spectrum, such as a flat band's edge, isn't counted. In 200 tests on coarser grids of frequencies and wavevectors, 96% gave the same result within 3%. In the others the lowest resonance moved by up to 60%, or was found on only one grid.", "The pure crystal was relaxed in each method, at 0 K and with no thermal expansion. HSE06's was relaxed in r²SCAN with the hybrid's change in the forces and stress added, as found in a supercell of 80 atoms.", "Its harmonic force constants come from moving each atom by ±0.02 Å, in r²SCAN in a supercell of 160 atoms. HSE06's and PBEsol's are those, plus the method's own difference from r²SCAN in 80 atoms. Each supercell has one k-point, away from Γ, and a cutoff of 420 eV. The dipoles' long-range part has VASP's Born charges in PBEsol, and the electronic permittivity in r²SCAN from our DFT code. It's multiplied by 1.06 in HSE06 and 0.88 in PBEsol, as fitted to their distant force constants.", "Its third- and fourth-order constants were fitted to the forces in small, randomly shaken supercells, in r²SCAN and in PBEsol. HSE06 has no fit of its own. It takes r²SCAN's, with the third order multiplied by 1.03, the ratio of the two methods' cubic forces in one shaken supercell.", "The conductivity is the lattice's alone, with three-phonon, four-phonon and natural isotope scattering, and is a mean over directions unless one is named. Relaxation times were summed over a mesh of 343 wavevectors, except in the three lowest branches, which our own script summed over 6,000 distinct ones that crowd towards Γ. There the three- and four-phonon rates are interpolated, with the three-phonon ones near Γ calculated on meshes two and four times as fine. For longer waves than were calculated, both are taken to fall as the square of the frequency. What the full solution of the Boltzmann equation adds to the relaxation times' result was taken from a mesh of 125 wavevectors, and the tunnelling between branches was added."], "known_error": "This method missed our pass mark against measurements at 300 K. For 11 impurities that give few free carriers, r²SCAN's added thermal resistivity is typically off by a factor of 1.6, either way, where the mark was 1.5. The worst three are off by 2.5 to 3, and the conductivity itself typically by 22%. Of 21 pairs of their samples that differ clearly, 15 are in the right order. A twelfth impurity gave no result. No oxide is in that check. It's much worse for dopants that give free carriers. For five in Si, 3C-SiC and GaN, the measured added resistivity is typically four times r²SCAN's, and can be far more, probably because the carriers' own scattering is left out. So these values aren't those of a crystal with that many free carriers. The change in the force constants is cut off beyond the nearest atoms, in every method alike. Against r²SCAN's own forces for a frozen sound wave, on ten dopants, that put the bonds' part of the scattering off by about 10% in the middle of the acoustic band, and by a typical factor of 1.5 (2.7 at worst) at the lowest frequencies tested, either way. Against published calculations of 12 defects, r²SCAN's added resistivity is within 40% for nine. For three shallow dopants it's about two to four times smaller than theirs, which we haven't explained."}, "results": {"r²SCAN": {"mean_conductivity_at_300_K_without_free_carriers_W_per_m_K": {"pure": 12.9, "1e17 per cm³": 12.9, "1e18 per cm³": 12.9, "1e19 per cm³": 12.8, "1e20 per cm³": 12.3, "1e21 per cm³": 9.72}, "defects_per_cm3_that_lower_it_by": {"a tenth": 2.7e+20, "half": "over 1e21"}, "with_1e20_defects_per_cm3": {"fall_at_300_K_percent": 4.3, "added_thermal_resistivity_at_300_K_m_K_per_kW": 3.5, "conductivity_at_300_K_with_part_of_the_scattering_W_per_m_K": {"the change of mass alone": 12.4, "the change of the bonds alone": 12.6}, "other_conductivities_W_per_m_K": {"at 200 K": {"pure": 22.4, "with_defects": 20.7}, "at 400 K": {"pure": 9.29, "with_defects": 9.02}, "at 600 K": {"pure": 6.12, "with_defects": 6.02}, "with boundaries that limit free paths to 20 nm, at 300 K": {"pure": 3.85, "with_defects": 3.71}, "with boundaries that limit free paths to 100 nm, at 300 K": {"pure": 6.41, "with_defects": 6.12}, "with boundaries that limit free paths to 1000 nm, at 300 K": {"pure": 10.1, "with_defects": 9.66}}, "below_which_half_of_the_heat_is_carried_by_relaxation_times_at_300_K": {"frequency_THz": {"pure": 1.6}, "free_path_nm": {"pure": 140}}, "mean_scattering_rates_of_phonons_at_300_K_per_ns": {"0.5 THz": {"by_the_defects": 0.0068, "by_their_mass_alone": 0.0049, "by_their_bonds_alone": 0.002, "in_the_pure_crystal": 4.0}, "1 THz": {"by_the_defects": 0.12, "by_their_mass_alone": 0.085, "by_their_bonds_alone": 0.041, "in_the_pure_crystal": 14}, "1.5 THz": {"by_the_defects": 0.7, "by_their_mass_alone": 0.53, "by_their_bonds_alone": 0.26, "in_the_pure_crystal": 30}, "2 THz": {"by_the_defects": 2.7, "by_their_mass_alone": 2.4, "by_their_bonds_alone": 1.1, "in_the_pure_crystal": 52}, "3 THz": {"by_the_defects": 16, "by_their_mass_alone": 17, "by_their_bonds_alone": 9.1, "in_the_pure_crystal": 110}, "4 THz": {"by_the_defects": 25, "by_their_mass_alone": 22, "by_their_bonds_alone": 14, "in_the_pure_crystal": 190}}}, "lowest_resonance": "none up to 4.8 THz, below which over 90% of the pure crystal's heat is carried", "the_guest's_neighbours": [{"to": "2 O", "distance_Å": 2.05, "stretching_constant_eV_per_Å2": 7.5}, {"to": "2 O", "distance_Å": 2.08, "stretching_constant_eV_per_Å2": 6.8}, {"to": "2 O", "distance_Å": 2.17, "stretching_constant_eV_per_Å2": 3.3}], "In's_neighbours_in_the_pure_crystal": [{"to": "2 O", "distance_Å": 2.14, "stretching_constant_eV_per_Å2": 6.1}, {"to": "2 O", "distance_Å": 2.21, "stretching_constant_eV_per_Å2": 3.6}, {"to": "2 O", "distance_Å": 2.23, "stretching_constant_eV_per_Å2": 3.3}], "principal_stiffnesses_against_moving_that_atom_alone_eV_per_Å2": {"Hf": [22.4, 23.5, 23.9], "In in the pure crystal": [12.9, 16.6, 19.3]}}, "HSE06": {"mean_conductivity_at_300_K_without_free_carriers_W_per_m_K": {"pure": 12.3, "1e17 per cm³": 12.3, "1e18 per cm³": 12.3, "1e19 per cm³": 12.2, "1e20 per cm³": 11.8, "1e21 per cm³": 9.46}, "defects_per_cm3_that_lower_it_by": {"a tenth": 3e+20, "half": "over 1e21"}, "with_1e20_defects_per_cm3": {"fall_at_300_K_percent": 3.9, "added_thermal_resistivity_at_300_K_m_K_per_kW": 3.3, "conductivity_at_300_K_with_part_of_the_scattering_W_per_m_K": {"the change of mass alone": 11.8, "the change of the bonds alone": 12.1}, "other_conductivities_W_per_m_K": {"at 200 K": {"pure": 21.1, "with_defects": 19.7}, "at 400 K": {"pure": 8.93, "with_defects": 8.69}, "at 600 K": {"pure": 5.99, "with_defects": 5.89}, "with boundaries that limit free paths to 20 nm, at 300 K": {"pure": 3.85, "with_defects": 3.72}, "with boundaries that limit free paths to 100 nm, at 300 K": {"pure": 6.29, "with_defects": 6.02}, "with boundaries that limit free paths to 1000 nm, at 300 K": {"pure": 9.77, "with_defects": 9.35}}, "below_which_half_of_the_heat_is_carried_by_relaxation_times_at_300_K": {"frequency_THz": {"pure": 1.6}, "free_path_nm": {"pure": 130}}, "mean_scattering_rates_of_phonons_at_300_K_per_ns": {"0.5 THz": {"by_the_defects": 0.0064, "by_their_mass_alone": 0.0046, "by_their_bonds_alone": 0.0019, "in_the_pure_crystal": 4.2}, "1 THz": {"by_the_defects": 0.11, "by_their_mass_alone": 0.08, "by_their_bonds_alone": 0.038, "in_the_pure_crystal": 14}, "1.5 THz": {"by_the_defects": 0.63, "by_their_mass_alone": 0.49, "by_their_bonds_alone": 0.24, "in_the_pure_crystal": 32}, "2 THz": {"by_the_defects": 2.5, "by_their_mass_alone": 2.2, "by_their_bonds_alone": 0.97, "in_the_pure_crystal": 55}, "3 THz": {"by_the_defects": 17, "by_their_mass_alone": 18, "by_their_bonds_alone": 9.5, "in_the_pure_crystal": 120}, "4 THz": {"by_the_defects": 26, "by_their_mass_alone": 22, "by_their_bonds_alone": 15, "in_the_pure_crystal": 210}}}, "lowest_resonance": "none up to 4.8 THz, below which over 90% of the pure crystal's heat is carried", "the_guest's_neighbours": [{"to": "2 O", "distance_Å": 2.05, "stretching_constant_eV_per_Å2": 7.2}, {"to": "2 O", "distance_Å": 2.08, "stretching_constant_eV_per_Å2": 6.6}, {"to": "2 O", "distance_Å": 2.16, "stretching_constant_eV_per_Å2": 3.3}], "In's_neighbours_in_the_pure_crystal": [{"to": "2 O", "distance_Å": 2.13, "stretching_constant_eV_per_Å2": 5.9}, {"to": "2 O", "distance_Å": 2.21, "stretching_constant_eV_per_Å2": 3.4}, {"to": "2 O", "distance_Å": 2.22, "stretching_constant_eV_per_Å2": 3.3}], "principal_stiffnesses_against_moving_that_atom_alone_eV_per_Å2": {"Hf": [22.9, 24.0, 24.3], "In in the pure crystal": [12.9, 16.7, 19.6]}}, "PBEsol": {"mean_conductivity_at_300_K_without_free_carriers_W_per_m_K": {"pure": 12.2, "1e17 per cm³": 12.2, "1e18 per cm³": 12.2, "1e19 per cm³": 12.1, "1e20 per cm³": 11.7, "1e21 per cm³": 9.15}, "defects_per_cm3_that_lower_it_by": {"a tenth": 2.6e+20, "half": "over 1e21"}, "with_1e20_defects_per_cm3": {"fall_at_300_K_percent": 4.5, "added_thermal_resistivity_at_300_K_m_K_per_kW": 3.8, "conductivity_at_300_K_with_part_of_the_scattering_W_per_m_K": {"the change of mass alone": 11.7, "the change of the bonds alone": 11.9}, "other_conductivities_W_per_m_K": {"at 200 K": {"pure": 21.1, "with_defects": 19.5}, "at 400 K": {"pure": 8.81, "with_defects": 8.53}, "at 600 K": {"pure": 5.85, "with_defects": 5.74}, "with boundaries that limit free paths to 20 nm, at 300 K": {"pure": 3.67, "with_defects": 3.53}, "with boundaries that limit free paths to 100 nm, at 300 K": {"pure": 6.1, "with_defects": 5.81}, "with boundaries that limit free paths to 1000 nm, at 300 K": {"pure": 9.62, "with_defects": 9.14}}, "below_which_half_of_the_heat_is_carried_by_relaxation_times_at_300_K": {"frequency_THz": {"pure": 1.5}, "free_path_nm": {"pure": 130}}, "mean_scattering_rates_of_phonons_at_300_K_per_ns": {"0.5 THz": {"by_the_defects": 0.0078, "by_their_mass_alone": 0.0054, "by_their_bonds_alone": 0.0025, "in_the_pure_crystal": 4.2}, "1 THz": {"by_the_defects": 0.14, "by_their_mass_alone": 0.094, "by_their_bonds_alone": 0.05, "in_the_pure_crystal": 14}, "1.5 THz": {"by_the_defects": 0.82, "by_their_mass_alone": 0.59, "by_their_bonds_alone": 0.32, "in_the_pure_crystal": 31}, "2 THz": {"by_the_defects": 3.2, "by_their_mass_alone": 2.8, "by_their_bonds_alone": 1.4, "in_the_pure_crystal": 56}, "3 THz": {"by_the_defects": 20, "by_their_mass_alone": 19, "by_their_bonds_alone": 10, "in_the_pure_crystal": 120}, "4 THz": {"by_the_defects": 26, "by_their_mass_alone": 21, "by_their_bonds_alone": 14, "in_the_pure_crystal": 190}}}, "lowest_resonance": "none up to 4.6 THz, below which over 90% of the pure crystal's heat is carried", "the_guest's_neighbours": [{"to": "2 O", "distance_Å": 2.06, "stretching_constant_eV_per_Å2": 7.2}, {"to": "2 O", "distance_Å": 2.08, "stretching_constant_eV_per_Å2": 6.8}, {"to": "2 O", "distance_Å": 2.17, "stretching_constant_eV_per_Å2": 3.4}], "In's_neighbours_in_the_pure_crystal": [{"to": "2 O", "distance_Å": 2.14, "stretching_constant_eV_per_Å2": 5.8}, {"to": "2 O", "distance_Å": 2.21, "stretching_constant_eV_per_Å2": 3.5}, {"to": "2 O", "distance_Å": 2.23, "stretching_constant_eV_per_Å2": 3.3}], "principal_stiffnesses_against_moving_that_atom_alone_eV_per_Å2": {"Hf": [21.6, 22.3, 22.9], "In in the pure crystal": [12.3, 15.7, 18.3]}}}, "agreement": "At 300 K, 1e20 of these defects per cm³ lower the mean conductivity by 4.3% in r²SCAN, 3.9% in HSE06 and 4.5% in PBEsol. So the methods agree closely on the added resistivity, whose largest value is 1.16 times the smallest. Beside that of the In that it replaces, the guest's mean stiffness is 43% higher in r²SCAN, 45% higher in HSE06 and 44% higher in PBEsol. In every method the change of mass alone scatters more than that of the bonds. None of them has a resonance in the range that was searched.", "structure": {"host": {"cell_in_Å": {"r²SCAN": {"a": 10.176}, "HSE06": {"a": 10.151}, "PBEsol": {"a": 10.17}}, "sites_in_r²SCAN": [["In", "8a", 0.0, 0.0, 0.0], ["In", "24d", 0.2838, 0.0, 0.25], ["O", "48e", 0.0954, 0.1402, 0.6321]], "starting_structure": "a measured one from the Crystallography Open Database"}, "the_guest's_place_in_r²SCAN_as_fractions_of_the_cell": [0.284, 0.0, 0.25], "nearby_atoms_in_r²SCAN_in_Å_from_the_guest_with_x_along_a_and_y_in_the_plane_of_a_and_b": [["Hf", 0.0, 0.0, 0.0], ["O", -1.5, 0.91, 1.06], ["O", -1.5, -0.91, -1.06], ["O", 0.69, 1.27, -1.49], ["O", 0.69, -1.27, 1.49], ["O", 1.19, -1.4, -1.16], ["O", 1.19, 1.4, 1.16], ["In", 2.21, -0.01, -2.55], ["In", 2.21, 0.01, 2.55], ["In", -0.35, 2.21, 2.56], ["In", 2.21, 2.56, -0.33], ["In", 2.21, -2.56, 0.33], ["In", -0.35, -2.21, -2.56]]}, "notes": {"on all the methods": ["These values are for this defect alone, spread at random, with no clusters or precipitates. The higher concentrations may be far more than the crystal can dissolve.", "A charged defect comes with free carriers or with other defects that balance its charge, and their own scattering is left out, as is any heat that carriers conduct. For a shallow dopant, the free carriers can scatter more than the dopant does.", "The charge's pull on the ions is included only within the supercell. In 16 tests in r²SCAN, carrying it on to 11 Å by Coulomb's law typically raised the added resistivity by about 10% (from −4 to +21%), so it's probably a little low here, unless other charges screen that pull. The rates at the lowest frequencies typically rose by half, and at most nearly threefold, while some others fell. In 56 more tests it moved the lowest resonance by over 10% in about a tenth, and at most by a factor of two.", "Spin–orbit coupling is left out.", "In r²SCAN, the added resistivity at 1e20 per cm³ changes by 2.9% without the finest mesh of wavevectors, by relaxation times, and by under 0.1% if the second neighbours' own force constants come from the strain alone.", "The pure crystal's own force constants and scattering rates were calculated once beforehand, in 3,267 core-hours, which the runs below leave out.", "VASP prints its BRMIX warning once in a charged cell's first, rough run, since that starts from neutral atoms' density. That one is harmless."]}, "run_times": ["r²SCAN relaxation in VASP (80 atoms): 387 s on 16 vCPUs (Intel Xeon).", "r²SCAN force constants in VASP, 3 runs (80 atoms): 893 to 2,088 s each on 16 vCPUs (AMD EPYC).", "the change in the force constants, and the supercell's stability, 4 runs: 2 s each on 4 vCPUs (AMD EPYC).", "r²SCAN relaxation in VASP (160 atoms): 1,507 s on 32 vCPUs (Intel Xeon).", "r²SCAN force constants in VASP, 4 runs (160 atoms): 2,366 to 2,670 s each on 32 vCPUs (AMD EPYC).", "the T-matrix, and the Boltzmann equation in phono3py, 3 runs: 252 to 400 s each on 16 vCPUs (Intel Xeon).", "the scattering's phase shifts, for any resonances, 3 runs: 82 to 90 s each on 16 vCPUs (AMD EPYC, Intel Xeon).", "HSE06 relaxation in VASP (80 atoms): 785 s on 32 vCPUs (AMD EPYC).", "HSE06 force constants in VASP, 4 runs (80 atoms): 1,648 to 2,454 s each on 32 vCPUs (AMD EPYC).", "PBEsol relaxation in VASP (80 atoms): 183 s on 16 vCPUs (AMD EPYC).", "PBEsol force constants in VASP (80 atoms): 1,435 s on 16 vCPUs (AMD EPYC)."]}